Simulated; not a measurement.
{"material": "KC8", "space_group": "Fddd (70)", "method": "Plane-wave PAW DFT in our DFT code, on a perfect, fully ordered crystal, which may really be disordered, or stable only at another pressure or temperature. The main method, r²SCAN, relaxed it at 0 K within its space group, and searched its primitive cell for a lower electronic or magnetic state. Its Fermi surface is in r²SCAN, PBEsol, LAK (the meta-GGA of Lebeda, Aschebrock and Kümmel) and HSE06, all from that structure and any moments, with no further search. Spin–orbit coupling is left out unless it's named. The interpolated bands were cut into sheets at a row of energies, for a thermal mean at 295 K, and Chambers's formula was summed over the electrons' semiclassical orbits on them, without magnetic breakdown. Except in any section on phonons, the scattering isn't calculated. Every state is assumed to have either the same mean free path λ or the same relaxation time, whose size then cancels from the weak-field Hall coefficient. In PBEsol the sheets are the program's coarser ones, since the run with the usual ones failed. The Hall tensors for assumed scattering in r²SCAN, PBEsol, LAK and HSE06, at 295 and 0 K, and any bands' parts of them, come instead from further runs, in which our own code summed the weak-field limit of Chambers's formula over the sheets' triangles, with no orbits. Those sheets were cut at the usual accuracy.", "definitions": "The Hall tensor R is that of E = (R B) × J, and is negative for electrons. Its mean is a third of its trace. The Hall density is 1/|eR|, from that mean, and counts the carriers only for a single round pocket. ρλ is the resistivity times an equal path, and its mean is that of the mean conductivity. The Hall mobility is the size of the mean R over the mean resistivity, so in an anisotropic metal it mixes directions. It's left out where the anisotropy is extreme, or puts it above the mobility for every choice of axes. The ballistic conductance is per area of the named plane. x lies along a, y in the plane of a and b, and z at right angles to both.", "tests": "Our tests, as shares of a Hall tensor's largest component (or of 0.5e-10 m³/C, if that is more), for assumed scattering: in the main method, finer meshes and sheets moved about 4,000 metals' tensors at 0 K by a median 0.3%, about one in 100 by over 10%, and the worst by 56%. Our own sum over the triangles stands in for the orbits where the usual sheets failed, where ρλ differs over tenfold between directions, or where the tensors at 0 and 295 K lie very far apart. In PBEsol, VASP with BoltzTraP2 repeated 131 cells of up to 8 atoms within a median 2.5% for equal paths and 5% for equal times, though a tenth were over about 20% off, and the worst 73%. The finer settings moved the mean transverse magnetoresistance at 100 T nm by a median 0.3% of itself and up to 20%, where it's over 0.001%. HSE06's k-mesh is twice as coarse as the others', and neither it nor the phonons' meshes were tested.", "lab_check": "Our Hall coefficients missed their lab check, which was fixed beforehand for equal paths. In 15 nonmagnetic compounds at room temperature, two of them silicides and none an aluminide, the main method's differed from the measured ones by a median 59%, with one sign wrong, and 5 of 14 elements' signs were wrong too. For equal times the compounds' differed by 57%, with no sign wrong. With the phonons' own scattering they differed by 39%, with no sign wrong, in the 14 that gave a value. Most of the measurements are of films or were read off figures, and three doubtful ones were left out. Other studies of three of our worst misses, which we looked for only afterwards, differ from those used by up to tenfold and lie nearer to ours, so these figures may overstate our errors up to twofold.", "doubts": ["Some of these results are doubtful; see the notes after them."], "with_the_phonons'_scattering": "Its phonons weren't calculated, so its stability is unchecked too.", "Hall_coefficient_at_295_K_for_assumed_scattering_1e-10_m3_C": {"r²SCAN": {"equal_mean_free_paths": {"field along a": -14.1, "field along b": -2.95, "field along c": 0.143, "mean": -5.64}, "equal_relaxation_times": {"field along a": -6.54, "field along b": 2.15, "field along c": 2.0, "mean": -0.799}}, "PBEsol": {"equal_mean_free_paths": {"field along a": -13.2, "field along b": -3.76, "field along c": 0.314, "mean": -5.55}, "equal_relaxation_times": {"field along a": -6.01, "field along b": 1.66, "field along c": 2.03, "mean": -0.774}}, "LAK": {"equal_mean_free_paths": {"field along a": -11.8, "field along b": -0.893, "field along c": 0.082, "mean": -4.21}, "equal_relaxation_times": {"field along a": -5.22, "field along b": 3.46, "field along c": 2.2, "mean": 0.147}}, "HSE06": {"equal_mean_free_paths": {"field along a": -16.4, "field along b": -2.22, "field along c": 0.012, "mean": -6.21}, "equal_relaxation_times": {"field along a": -7.48, "field along b": 2.0, "field along c": 1.8, "mean": -1.23}}}, "its_mean_for_equal_paths": {"sign": "All 4 methods with a value have it negative, though they share that assumption.", "range_across_methods_1e-10_m3_C": 2.0, "as_percent_of_their_mean_size": 37.0, "equal_times_give_the_opposite_sign_in": ["LAK"]}, "from_that_mean": {"r²SCAN": {"sign": "as of electrons", "Hall_density_1e22_per_cm3": 1.11, "Hall_density_per_atom": 0.139, "Hall_mobility_for_each_nm_of_path_cm2_V_s": 2.84}, "PBEsol": {"sign": "as of electrons", "Hall_density_1e22_per_cm3": 1.13, "Hall_density_per_atom": 0.141, "Hall_mobility_for_each_nm_of_path_cm2_V_s": 2.86}, "HSE06": {"sign": "as of electrons", "Hall_density_1e22_per_cm3": 1.0, "Hall_density_per_atom": 0.126, "Hall_mobility_for_each_nm_of_path_cm2_V_s": 3.04}}, "by_band_in_r²SCAN_for_equal_paths": {"about": "The bands near the Fermi level, upwards in energy, but for those with next to no part. Two that a screw axis sticks together on a face of the zone count as one.", "bands": [{"percent_of_the_conductivity": 48.3, "part_of_the_mean_Hall_coefficient_1e-10_m3_C": 2.39}, {"percent_of_the_conductivity": 48.0, "part_of_the_mean_Hall_coefficient_1e-10_m3_C": -6.0}, {"percent_of_the_conductivity": 3.3, "part_of_the_mean_Hall_coefficient_1e-10_m3_C": -1.14}, {"percent_of_the_conductivity": 0.3, "part_of_the_mean_Hall_coefficient_1e-10_m3_C": -0.876}, {"percent_of_the_conductivity": 0.0, "part_of_the_mean_Hall_coefficient_1e-10_m3_C": -0.009}]}, "magnetoresistance": {"about": "The rise of the resistivity in a field, in % and to no finer than 0.001, for equal paths. It depends only on the field times the path. A mean is over fields and currents along x, y and z. These values have no lab check.", "transverse_mean": {"r²SCAN": {"100 T nm": 2.1, "1000 T nm": 62.0}, "PBEsol": {"100 T nm": 2.1, "1000 T nm": 63.0}, "LAK": {"100 T nm": 1.9, "1000 T nm": 56.0}, "HSE06": {"100 T nm": 2.1, "1000 T nm": 60.0}}, "longitudinal_mean": {"r²SCAN": {"100 T nm": 1.2, "1000 T nm": 24.0}, "PBEsol": {"100 T nm": 1.3, "1000 T nm": 28.0}, "LAK": {"100 T nm": 0.9, "1000 T nm": 20.0}, "HSE06": {"100 T nm": 0.93, "1000 T nm": 19.0}}, "in_r²SCAN_at_100_T_nm": {"field along x": {"current along x": 0.16, "current along y": 0.23, "current along z": 7.3}, "field along y": {"current along x": 0.29, "current along y": 0.22, "current along z": 3.1}, "field along z": {"current along x": 1.0, "current along y": 0.91, "current along z": 3.1}}}, "Fermi_surface": {"r²SCAN": {"rho_lambda_1e-16_ohm_m2": {"along a": 13.7, "along b": 13.8, "along c": 187.0, "mean": 19.9}, "mean_speed_1e5_m_s": 7.13, "ballistic_conductance_1e15_S_m2": {"(001)": 0.0769, "(100)": 0.478, "(010)": 0.458, "(110)": 0.459, "(101)": 0.467, "(011)": 0.427, "(111)": 0.45}}, "PBEsol": {"rho_lambda_1e-16_ohm_m2": {"along a": 13.3, "along b": 13.5, "along c": 184.0, "mean": 19.4}, "mean_speed_1e5_m_s": 6.67, "ballistic_conductance_1e15_S_m2": {"(001)": 0.0791, "(100)": 0.491, "(010)": 0.469, "(110)": 0.471, "(101)": 0.479, "(011)": 0.437, "(111)": 0.463}}, "LAK": {"rho_lambda_1e-16_ohm_m2": {"along a": 14.6, "along b": 14.6, "along c": 148.0, "mean": 20.8}, "mean_speed_1e5_m_s": 7.16, "ballistic_conductance_1e15_S_m2": {"(001)": 0.0859, "(100)": 0.454, "(010)": 0.433, "(110)": 0.433, "(101)": 0.443, "(011)": 0.404, "(111)": 0.425}}, "HSE06": {"rho_lambda_1e-16_ohm_m2": {"along a": 14.1, "along b": 14.0, "along c": 209.0, "mean": 20.4}, "mean_speed_1e5_m_s": 8.11, "ballistic_conductance_1e15_S_m2": {"(001)": 0.0687, "(100)": 0.466, "(010)": 0.447, "(110)": 0.446, "(101)": 0.455, "(011)": 0.416, "(111)": 0.437}}}, "at_0_K": {"Hall_coefficient_1e-10_m3_C": {"r²SCAN": {"equal_mean_free_paths": {"field along a": -15.0, "field along b": -3.96, "field along c": -0.333, "mean": -6.43}, "equal_relaxation_times": {"field along a": -6.82, "field along b": 2.21, "field along c": 1.98, "mean": -0.875}}}, "largest_change_of_a_component_with_finer_meshes_and_sheets_in_r²SCAN": {"equal_mean_free_paths": {"1e-10_m3_C": 0.035, "percent_of_the_largest_component": 0.2}, "equal_relaxation_times": {"1e-10_m3_C": 0.015, "percent_of_the_largest_component": 0.2}}}, "copper_calculated_likewise": {"Hall_coefficient_at_295_K_1e-10_m3_C": {"with_the_phonons'_scattering": {"r²SCAN": -0.399, "PBEsol": -0.389, "RPBE": -0.477}, "equal_mean_free_paths": {"r²SCAN": -0.357, "PBEsol": -0.358, "LAK": -0.35, "HSE06": -0.375}, "equal_relaxation_times": {"r²SCAN": -0.452, "PBEsol": -0.453, "LAK": -0.444, "HSE06": -0.472}}, "transverse_magnetoresistance_at_100_T_nm_percent": {"r²SCAN": 0.027, "PBEsol": 0.027, "LAK": 0.027, "HSE06": 0.028}}, "structure_in_r²SCAN": {"conventional_cell": {"lengths_A": [4.9528, 8.579, 21.2057], "angles_deg": [90.0, 90.0, 90.0]}, "primitive_vectors_A": [[0.0, 4.2895, 10.6029], [2.4764, 0.0, 10.6029], [2.4764, 4.2895, 0.0]], "fractional_sites": [["K", 0.75, 0.75, 0.75], ["K", 0.5, 0.5, 0.5], ["C", 0.2928, 0.9594, 0.5405], ["C", 0.9594, 0.2928, 0.2073], ["C", 0.5405, 0.2073, 0.2928], ["C", 0.2073, 0.5405, 0.9594], ["C", 0.9572, 0.2906, 0.7095], ["C", 0.2906, 0.9572, 0.0427], ["C", 0.7095, 0.0427, 0.9572], ["C", 0.0427, 0.7095, 0.2906], ["C", 0.7918, 0.4581, 0.0415], ["C", 0.4581, 0.7918, 0.7085], ["C", 0.0415, 0.7085, 0.7918], ["C", 0.7085, 0.0415, 0.4581], ["C", 0.4582, 0.7919, 0.2085], ["C", 0.7919, 0.4582, 0.5415], ["C", 0.2085, 0.5415, 0.4582], ["C", 0.5415, 0.2085, 0.7919]]}, "notes_on_the_results": {"doubts": ["In HSE06 the program warned of a possible lower state, with a gap or unpaired spins, though true metals can get that warning too. None was searched for.", "For a field along at least one axis, the Hall coefficient's sign depends on the scattering.", "In r²SCAN its ρλ differs 14-fold between directions, so a polycrystal's Hall coefficient can lie far from this mean."]}, "run_times": ["r²SCAN relaxation of the crystal, with a search for lower electronic states, in our DFT code (18 atoms): 585 s on 32 vCPUs (Intel Xeon).", "r²SCAN Fermi sheets at 295 K, with their orbits in a magnetic field, in our DFT code (18 atoms): 606 s on 16 vCPUs (Intel Xeon).", "r²SCAN Fermi sheets at 0 K, with their orbits in a magnetic field, in our DFT code, 2 runs (18 atoms): 78 to 143 s each on 16 vCPUs (AMD EPYC, AMD EPYC 9755).", "PBEsol Fermi sheets at 295 K, with their orbits in a magnetic field, in our DFT code, in which at least one calculation stopped for want of memory: 295 s on 16 vCPUs (Intel Xeon).", "PBEsol Fermi sheets at 295 K, with their orbits in a magnetic field, in our DFT code (18 atoms): 77 s on 16 vCPUs (Intel Xeon).", "LAK Fermi sheets at 295 K, with their orbits in a magnetic field, in our DFT code (18 atoms): 308 s on 16 vCPUs (Intel Xeon).", "HSE06 Fermi sheets at 295 K, with their orbits in a magnetic field, in our DFT code (18 atoms): 981 s on 16 vCPUs (Intel Xeon).", "r²SCAN Fermi sheets at 295 K, for the sum over their triangles, in our DFT code (18 atoms): 993 s on 16 vCPUs (Intel Xeon).", "PBEsol Fermi sheets at 295 K, for the sum over their triangles, in our DFT code (18 atoms): 347 s on 16 vCPUs (Intel Xeon).", "LAK Fermi sheets at 295 K, for the sum over their triangles, in our DFT code (18 atoms): 495 s on 16 vCPUs (Intel Xeon).", "HSE06 Fermi sheets at 295 K, for the sum over their triangles, in our DFT code (18 atoms): 1,800 s on 16 vCPUs (Intel Xeon).", "r²SCAN Fermi sheets at 0 K, for the sum over their triangles, in our DFT code (18 atoms): 104 s on 16 vCPUs (AMD EPYC)."]}